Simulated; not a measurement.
{"formula": "BaCoAl4Si2", "space_group": "P4/mmm", "property": "electric field gradients and quadrupole couplings", "method": {"name": "r²SCAN", "program": "dft", "known_error": "In our tests on 74 crystals, 83 quadrupole couplings of various elements lay typically 10% from the measured ones, and within 25% four times in five, though small ones can be far off."}, "notes": ["The gradients are for atoms at rest. Vzz is the tensor's principal value of largest size. A coupling is the size of eQVzz/h, for the isotope's tabulated quadrupole moment Q (Stone, IAEA, INDC(NDS)-0833, 2021).", "The remaining notes are on the crystal's structure and ground state.", "r²SCAN puts the magnetic metals Cr, Fe and Co too low in energy beside many of their compounds, so one that has been made can seem unstable, most of all where that element is among its competing phases."], "caution": "Some of these results are doubtful; see the notes after them.", "values": {"sites": {"Ba": {"Vzz_1e21_V_per_m2": 4.75, "asymmetry": 0.0, "isotope": "137Ba", "quadrupole_coupling_size_MHz": 27.1, "highest_NQR_line_MHz": 13.5}, "Co": {"Vzz_1e21_V_per_m2": -2.19, "asymmetry": 0.0, "isotope": "59Co", "quadrupole_coupling_size_MHz": 22.2, "highest_NQR_line_MHz": 4.76}, "Al": {"Vzz_1e21_V_per_m2": 2.58, "asymmetry": 0.54, "Vzz_axis": "at right angles to c", "isotope": "27Al", "quadrupole_coupling_size_MHz": 9.13, "highest_NQR_line_MHz": 2.61}, "Si": {"Vzz_1e21_V_per_m2": 2.78, "asymmetry": 0.0}}}, "structure": {"cell": {"a": 4.208, "c": 8.272}, "sites": [["Ba", "1a", 0, 0, 0], ["Co", "1b", 0, 0, 0.5], ["Al", "4i", 0, 0.5, 0.3426], ["Si", "2h", 0.5, 0.5, 0.151]], "relaxed_in": "r²SCAN", "starting_structure": "a calculated one, made by putting other elements into a structure from the Materials Project or the Crystallography Open Database and relaxing it with the learned potential PET-OMat"}, "ground_state": {"method": "r²SCAN", "program": "dft", "energy_above_hull_meV_per_atom": 63, "magnetic_order": "none"}, "notes_on_the_results": {"notes": ["By Löwdin's projections, Al's p orbital along the axis of Vzz holds 0.58 electrons, and the two across it 0.74 each on average. These counts move charge from anions to cations, so they compare only between sites with like neighbours, and to about 0.03 electron. In our tests an imbalance of under 0.2 electron followed the gradient poorly.", "At Ba, Co and Si, a coarser mesh of k-points may change the gradient by up to a quarter, or by 0.04 × 10²¹ V/m² where it is small."]}, "run_times": {"this_property": ["r²SCAN single point with electric field gradients (8 atoms, 2,700 k-points): 8 s on 16 vCPUs (Intel Xeon).", "r²SCAN single point with electric field gradients (8 atoms, 1,210 k-points): 26 s on 4 vCPUs (Intel Xeon).", "r²SCAN single point (8 atoms, 576 k-points): 24 s on 4 vCPUs (Intel Xeon).", "Together these used 5.5 vCPU-minutes."]}}